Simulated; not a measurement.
{"step": "Al(CH3)3* + RuCl4* → Al(CH3)3Cl* + RuCl3*", "face": "RuAl(110)", "about": "Part of a network of reactions for the thermal atomic layer deposition of RuAl on itself. The slab was cut from the crystal at rev-vdW-DF2's lattice (a = 2.993 Å), and is 6.3 Å thick, with its lowest 50% of atoms held and Al and Ru outermost. In rev-vdW-DF2 its surface energy is 42% above that of the lowest face that was tried, (100), at chemical potentials midway between those of the film's equilibria with its two neighbouring solids. In rev-vdW-DF2's tests of this slab with Cl, CO and an adatom, a finer k-mesh than the energies' moved an energy of adsorption by up to 0.007 eV (0.4%), a wider cell (where the site was the same) by 0.01 eV (0.6%), and more held layers by 0.05 eV (2.7%), where the percentages are of those energies' mean size. The clean slab has no moment in rev-vdW-DF2, but r²SCAN+rVV10 has a magnetic state that is 1 meV an atom lower, which isn't used.", "method": "Plane-wave PAW DFT in our DFT code. rev-vdW-DF2 made the structures and vibrations, from starts that learned potentials proposed, and r²SCAN+rVV10, optB88-vdW and RPBE are single points on those structures. optB88-vdW is close kin to rev-vdW-DF2, so their agreement shows little, and RPBE has no dispersion, so it binds large fragments too weakly. A star marks what is adsorbed. Each fragment is alone in its cell on a clean face, where a film that grows is crowded and rough. Energies are electronic, with no zero-point energy unless they say so. The slab is Al32Ru32, with its lowest 32 atoms held, in a cell of 1.01 nm² by 25 Å, with a dipole correction. Its k-mesh is 2×2 shifted for structures and 3×3 for energies, which are extrapolated from a Gaussian smearing of 0.2 eV. Each energy had a search for lower electronic states. rev-vdW-DF2's also tested for a magnet, and the other methods have spin only where it found one. Reactants and products are each at their lowest found, and apart, from runs that aren't among those timed here. For a metal complex that any cycle doses, a whole silane, H2, O2, O3 and N2O, that is only among the forms in which it lands from the gas.", "search": "The learned potential PET-MAD began 36 scans and 80 guesses with the bonds half made, and refined the lowest.", "known_errors": ["Against 9 binding energies of H, O and small molecules on Ru, Rh and Ir, derived from measurements, the mean absolute error was 0.33 eV (29% of the mean size) in rev-vdW-DF2, 0.49 (43%) in r²SCAN+rVV10, 0.33 (29%) in optB88-vdW and 0.29 (25%) in RPBE. In rev-vdW-DF2, all of them were too strong. RPBE's error is mostly that of NH₃ and two alkanes, which it binds too weakly or not at all. In rev-vdW-DF2, 7 differences between them of over 0.2 eV (0.61 on average) were 25% off, and 100% had the right sign. So rev-vdW-DF2 missed our pass mark (0.2 eV and 25%, with differences under 50% off and 85% right in sign). Trends between faces are barely tested. No measured case had a halogen, a precursor or a large ligand, or was on Mo or a compound.", "In all 26 whole reactions that were checked against tabulated enthalpies (of metal halides, carbonyls and RuO₄), all four methods put the way from the gaseous precursor to the film too far uphill, by a mean 1.6 to 1.9 eV a molecule (47% to 57% of the mean size). Their spread doesn't show this error, and how it's shared among the steps is unknown.", "A random 162 steps were searched again on PET-MAD alone, about three times as hard and from another seed. In rev-vdW-DF2 its top was over 0.1 eV lower (about 14% of a typical barrier) in 24, and that much higher in 11. Only 10 of the lower ones were converged saddles that lead to the products, and those were at most 0.5 eV lower.", "As a test of the program alone, VASP made r²SCAN+rVV10 single points on the same structures for 1099 steps of smaller fragments without spin. Its barriers differed from our DFT code's by a mean 0.004 eV (0.6% of their mean size), and by at most 0.03."], "outcome": "Its barrier is unknown, which doesn't show that the step is slow. The search with the potential found no path from these reactants to these products.", "reaction_energy_eV": {"rev-vdW-DF2": 1.22, "r²SCAN+rVV10": 1.35, "optB88-vdW": 1.15, "RPBE": 1.22, "range": "0.20 eV, 16% of their mean size (0.20 eV without RPBE)", "signs": "agree"}, "run_times": ["a search for a fragment's poses with the learned potential PET-MAD (77 atoms): 687 s on 16 vCPUs (AMD EPYC).", "a search for a step's saddles with the learned potential PET-MAD (82 atoms): 1,571 s on 16 vCPUs (Intel Xeon)."]}